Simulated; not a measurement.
{"formula": "Na6Be8O11", "space_group": "P-1", "property": "Seebeck coefficient against doping and temperature", "of": {"carriers": "electrons"}, "method": {"name": "Boltzmann equation at a constant relaxation time, on HSE06's bands with spin–orbit coupling, as our own script fitted them to its levels and r²SCAN's", "program": "The DFT code and BoltzTraP2 26.3.1", "known_error": "In our only tests with gaps over 1 eV in r²SCAN, on three oxides and TiCoSb, whose gaps reach 2.2 eV, it fell short of all 14 measured coefficients, typically by a third."}, "notes": ["BoltzTraP2 interpolated the bands from 368 k-points that symmetry leaves distinct, and misses further points near the edges by about 1 meV.", "Each mass is that of one parabolic band with as many electrons and the same conductivity or Seebeck coefficient.", "The values without an axis are for grains of all orientations side by side. In so low a symmetry the axes are the conductivity's principal ones, which are found anew at each doping and temperature.", "While one sign of carrier conducts, the coefficient depends on how the relaxation time changes with energy, and not on its length. The second set of values has scattering in proportion to the density of states, which in doped crystals missed measurements by more, nearly always falling short, and sometimes had the wrong sign.", "The highest power factor is sought among the dopings of 10¹⁷ to 10²¹ per cm³ that give the coefficient the carriers' own sign, and leave the Fermi level within 0.5 eV of the gap.", "Doping only moves the Fermi level in the static crystal's bands, which is crude at 10²¹ per cm³. Phonon drag and polarons are left out, and whether the crystal can be so doped or so heated isn't calculated.", "The remaining notes are on the crystal's structure and ground state.", "The gap in r²SCAN is typically 20 to 30% too narrow, by our tests."], "caution": "Some of these results are doubtful; see the notes after them.", "structure": {"cell": {"a": 5.204, "b": 6.379, "c": 8.228, "alpha": 103.01, "beta": 94.43, "gamma": 103.22}, "sites": [["Na", "2i", 0.0337, 0.2584, 0.5812], ["Na", "2i", 0.1949, 0.7701, 0.7822], ["Na", "2i", 0.2208, 0.3866, 1.0003], ["Be", "2i", 0.1658, 0.9751, 0.1524], ["Be", "2i", 0.4447, 0.429, 0.3638], ["Be", "2i", 0.4642, 0.735, 0.2549], ["Be", "2i", 0.4763, 0.1364, 0.4493], ["O", "1a", 0, 0, 0], ["O", "2i", 0.2136, 0.7462, 0.149], ["O", "2i", 0.2589, 0.1723, 0.3115], ["O", "2i", 0.3311, 0.6124, 0.4914], ["O", "2i", 0.3633, 0.0501, 0.613], ["O", "2i", 0.4273, 0.4762, 0.7814]], "relaxed_in": "r²SCAN", "starting_structure": "a measured one from the Crystallography Open Database"}, "values": {"net_doping_per_cm3": [1e+18, 1e+19, 1e+20, 1e+21], "seebeck_coefficient_microvolt_per_K": {"300 K": [-422, -230, -78, null], "600 K": [-513, -317, -139, null], "900 K": [-566, -369, -182, null]}, "seebeck_coefficient_with_scattering_by_density_of_states_microvolt_per_K": {"300 K": [-371, -185, -50, null], "600 K": [-462, -267, -97, null], "900 K": [-513, -316, -134, null]}, "seebeck_coefficient_by_axis_microvolt_per_K": {"best conducting": {"300 K": [-423, -231, -79, null], "600 K": [-515, -319, -141, null], "900 K": [-570, -373, -187, null]}, "second": {"300 K": [-421, -229, -77, null], "600 K": [-511, -315, -137, null], "900 K": [-564, -366, -180, null]}, "third": {"300 K": [-421, -229, -77, null], "600 K": [-511, -315, -137, null], "900 K": [-563, -366, -178, null]}}, "conductivity_over_relaxation_time_1e18_per_ohm_m_s": {"300 K": [0.049, 0.48, 4.6, null], "600 K": [0.047, 0.47, 4.5, null], "900 K": [0.045, 0.45, 4.3, null]}, "conductivity_over_relaxation_time_by_axis_1e18_per_ohm_m_s": {"best conducting": {"300 K": [0.06, 0.6, 5.8, null], "600 K": [0.059, 0.58, 5.7, null], "900 K": [0.057, 0.57, 5.5, null]}, "second": {"300 K": [0.044, 0.44, 4.2, null], "600 K": [0.042, 0.42, 4.0, null], "900 K": [0.04, 0.4, 3.9, null]}, "third": {"300 K": [0.041, 0.41, 3.9, null], "600 K": [0.039, 0.39, 3.7, null], "900 K": [0.037, 0.37, 3.6, null]}}, "fermi_level_above_the_conduction_band_bottom_eV": {"300 K": [-0.06, 0.01, 0.13, null], "600 K": [-0.18, -0.06, 0.11, null], "900 K": [-0.32, -0.14, 0.08, null]}, "conductivity_mass_in_electron_masses": {"300 K": [0.58, 0.58, 0.61, null], "600 K": [0.6, 0.6, 0.63, null], "900 K": [0.63, 0.63, 0.65, null]}, "seebeck_mass_in_electron_masses": {"300 K": [0.57, 0.57, 0.58, null], "600 K": [0.58, 0.58, 0.59, null], "900 K": [0.59, 0.59, 0.59, null]}, "highest_power_factor_over_relaxation_time_1e10_W_per_m_K2_s": {"300 K": 3.2, "600 K": 8.6, "900 K": 15}, "doping_at_that_power_factor_per_cm3": {"300 K": 4e+19, "600 K": 1e+20, "900 K": 2e+20}, "seebeck_coefficient_at_that_power_factor_microvolt_per_K": {"300 K": -129, "600 K": -136, "900 K": -142}, "gap_of_these_bands_eV": 5.34}, "ground_state": {"method": "r²SCAN", "program": "dft", "energy_above_hull_meV_per_atom": 4, "magnetic_order": "none"}, "notes_on_the_results": {"notes": ["The bands are r²SCAN's, corrected by a fit to HSE06's own levels at 40 k-points. Near the edges the fit misses a point that is left out of it by about 3 meV, on average.", "The bands have a gap of 5.34 eV, against a gap of 4.30 eV in r²SCAN with spin–orbit coupling.", "Within 0.3 eV of their bottom, the conduction bands have minima at Γ (one valley).", "A null Seebeck coefficient at one doping is where the Fermi level would lie over 0.5 eV beyond the gap, which wasn't calculated."]}, "run_times": {"this_property": ["r²SCAN+SOC single point with band energies, 7 runs (25 atoms, 48 k-points): from 17 s (bands at 10 k-points) to 54 s (bands at 82 k-points) on 16 vCPUs (AMD EPYC), summing to 4.0 min.", "Gaussian-process model of a hybrid's correction to the bands, 3 runs: 3 to 4 s each on 4 vCPUs, summing to 10 s.", "HSE06+SOC single point with band energies, 2 runs (25 atoms, 18 k-points, light settings): 96 s (bands at 12 k-points) and 2.4 min (bands at 18 k-points) on 16 vCPUs (AMD EPYC).", "BoltzTraP2, band interpolation and Boltzmann transport (25 atoms, 13 bands, 368 irreducible k-points): 7 s on 4 vCPUs (Intel Xeon).", "BoltzTraP2, band interpolation and search for valleys (25 atoms, 13 bands, 368 irreducible k-points): 4 s on 4 vCPUs (Intel Xeon).", "Together these used 2.1 vCPU-hours."]}}